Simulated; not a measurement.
{"formula": "Rb2S", "space_group": "Fm-3m", "property": "relaxed structure and ground state", "method": {"name": "r²SCANh", "program": "dft", "in_general": "The crystal is relaxed with density functional theory in a plane-wave PAW code, using r²SCANh, a hybrid of r²SCAN with a tenth of exact exchange, with spin. DFT starts from a learned potential's guess (PET-MAD or PET-OMat) where that lies near the starting structure, and from the starting structure too where the guess goes far. A few collinear magnetic orders are tried wherever a moment survives, and the relaxation keeps the starting symmetry unless such an order lowers it. All this is at 0 K, for perfectly ordered crystals, without zero-point energy, spin–orbit coupling, a Hubbard U or long-range dispersion forces. Here r²SCAN relaxes each crystal first and searches its magnetic orders. r²SCANh then relaxes it again on a coarser k-mesh, and its energy is corrected to the usual mesh by the change that r²SCAN shows between the two. That leaves an error of about 2 meV per atom in an insulator, and up to 20 in a metal. Where both functionals give a crystal no moments and a gap of over 0.15 eV, and r²SCAN shows that the coarser mesh displaces its structure, that is corrected in the same way."}, "values": {"volume_Å3_per_atom": 38.96, "density_g_per_cm3": 2.88, "formation_energy_eV_per_atom": -1.224, "band_gap_eV": 2.92, "least_direct_gap_eV": 3.3, "magnetic_order": "none"}, "structure": {"cell": {"a": 7.761}, "sites": [["Rb", "8c", 0.25, 0.25, 0.25], ["S", "4a", 0, 0, 0]], "relaxed_in": "r²SCANh", "starting_structure": "a measured one from the Crystallography Open Database", "before_relaxation": {"space_group": "Fm-3m", "cell": {"a": 7.65}, "sites": [["Rb", "8c", 0.25, 0.25, 0.25], ["S", "4a", 0, 0, 0]]}}, "measured": ["Measured at an unlisted temperature: a = 7.650 Å (Wyckoff, Crystal Structures, volume 1, 1963; COD 9009068). The relaxed volume is 4.4% larger."], "notes_on_the_results": {"notes": ["Relaxed Rb₂S: space group Fm-3m, 3 atoms in the primitive cell, 38.96 Å³ per atom, 2.88 g/cm³", "Neighbours: Rb has 4 S at 3.36 Å [RbS₄ tetrahedron]. S has 8 Rb at 3.36 Å [SRb₈ cube]. The shortest Rb–Rb distance is 3.88 Å.", "Formation energy: −1.224 eV per atom, from bcc Rb (space group Im-3m) and orthorhombic S₈ (space group Fddd).", "Magnetism: no moments.", "r²SCAN had relaxed the crystal to 39.09 Å³ per atom.", "Band gap (r²SCANh): 2.92 eV, indirect, from X to Γ. The least direct gap is 3.30 eV, at Γ. On this structure r²SCAN's gap is 2.37 eV, and its least direct gap is 2.74 eV."]}, "run_times": {"this_calculation": ["r²SCAN single point, 3 runs (3 atoms): from 3 s (5×5×5 k-mesh, spin-polarised) to 3 s (4×4×4 k-mesh) on 4 vCPUs (AMD EPYC), summing to 9 s.", "r²SCAN relaxation, 2 runs (3 atoms): 3 s (5×5×5 k-mesh, 4 steps) and 4 s (7×7×7 k-mesh, 2 steps) on 4 vCPUs (AMD EPYC).", "r²SCANh relaxation (3 atoms, 4×4×4 k-mesh, 4 steps): 8 s on 16 vCPUs (AMD EPYC).", "r²SCAN single point with band energies, 2 runs (3 atoms, 5×5×5 k-mesh): 3 s (bands at 6 k-points) and 4 s (bands at 33 k-points) on 4 vCPUs (AMD EPYC).", "r²SCANh single point with band energies (3 atoms, 5×5×5 k-mesh, bands at 1 k-point): 11 s on 16 vCPUs (Intel Xeon).", "Together these used 6.6 vCPU-minutes."]}}